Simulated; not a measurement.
{"material": "amorphous La₅₀Nb₅₀ oxide", "nominal_atomic_percent": {"La": 16.67, "Nb": 16.67, "O": 66.67}, "how_its_cells_were_made": "The learned potential PET-MAD-S 1.6 cooled 6 melts of about 102 atoms (starting temperature 3600 to 4300 K) at 80 to 94 K/ps, with its pressure corrected to DFT's, to 45% of their starting temperature, and then to 300 K in a few ps. VASP, in r²SCAN+rVV10 without spin, then relaxed each glass's atoms and volume at 0 K. Springs kept the hot anions from pairing. So fast a quench leaves more disorder than a real glass has, and the composition may really crystallise or unmix.", "cell": "Number 2 of 6. One cell's values scatter about the glass's.", "atoms_in_the_cell": {"La": 17, "Nb": 17, "O": 68}, "structure": {"method": "A learned potential's quench, last relaxed in r²SCAN+rVV10 by our DFT code.", "cubic_cell_side_angstrom": 11.735, "positions_angstrom": {"La": [[6.54, 2.76, 0.17], [3.66, 3.21, 2.4], [11.06, 8.74, 0.47], [9.64, 2.47, 6.03], [0.89, 0.78, 4.2], [0.19, 11.67, 8.08], [7.45, 5.92, 9.14], [9.42, 1.8, 2.34], [3.43, 1.58, 10.26], [9.88, 10.4, 4.81], [6.2, 9.24, 5.7], [4.04, 11.2, 1.61], [4.89, 4.65, 6.31], [9.92, 5.44, 3.8], [5.92, 7.05, 0.92], [0.4, 4.31, 11.72], [4.09, 0.19, 7.19]], "Nb": [[1.04, 3.58, 8.02], [7.57, 10.38, 1.82], [9.97, 2.73, 9.56], [6.97, 2.26, 8.32], [3.87, 5.29, 9.88], [6.02, 1.47, 4.68], [5.28, 9.22, 9.59], [8.97, 5.42, 0.52], [2.33, 6.96, 0.86], [2.65, 9.8, 5.04], [2.36, 9.9, 10.36], [6.76, 4.71, 3.13], [1.59, 4.58, 5.08], [0.8, 0.89, 0.63], [9.99, 7.98, 7.01], [0.38, 7.85, 3.95], [4.16, 7.16, 4.09]], "O": [[11.42, 2.28, 1.25], [0.6, 9.59, 10.09], [9.36, 6.86, 8.32], [11.58, 11.06, 0.68], [2.72, 8.86, 0.24], [0.82, 6.78, 11.52], [7.88, 2.16, 9.99], [7.77, 10.19, 3.67], [11.02, 7.16, 5.65], [2.04, 1.19, 2.03], [6.36, 7.85, 10.3], [11.28, 2.26, 7.91], [3.33, 5.33, 4.42], [4.86, 5.96, 8.51], [1.3, 2.13, 10.96], [0.13, 4.17, 6.32], [7.75, 1.25, 7.03], [7.5, 0.46, 1.35], [2.43, 11.49, 11.59], [10.75, 9.6, 7.4], [2.3, 5.05, 1.24], [8.01, 6.19, 2.03], [2.51, 4.55, 6.81], [2.19, 4.57, 9.47], [1.15, 7.9, 2.2], [1.92, 2.99, 4.26], [4.93, 1.16, 3.21], [10.63, 0.08, 3.28], [8.51, 8.54, 6.05], [5.96, 9.53, 1.44], [7.88, 4.78, 4.67], [5.47, 4.47, 1.57], [10.47, 8.16, 3.21], [0.55, 9.6, 4.72], [6.5, 4.04, 7.88], [0.64, 5.82, 3.98], [2.52, 11.3, 8.98], [1.98, 11.42, 6.04], [2.15, 2.11, 8.03], [5.15, 7.01, 5.71], [5.11, 2.21, 6.23], [4.8, 10.58, 10.71], [10.41, 3.2, 3.99], [7.97, 3.68, 1.95], [3.49, 8.67, 9.3], [2.68, 10.88, 3.54], [3.87, 9.71, 6.43], [4.76, 3.78, 10.39], [3.84, 7.18, 2.17], [9.46, 6.86, 11.3], [4.44, 9.05, 4.04], [3.89, 6.52, 11.3], [8.94, 3.45, 8.13], [5.54, 3.56, 4.07], [2.34, 7.82, 4.8], [7.84, 1.65, 4.3], [5.41, 1.35, 8.9], [7.23, 5.17, 11.26], [9.65, 3.79, 11.22], [11.48, 4.09, 9.44], [10.89, 0.44, 5.98], [5.9, 6.43, 3.36], [4.49, 1.73, 0.6], [5.99, 9.9, 8.04], [8.89, 9.5, 0.94], [10.56, 5.22, 1.58], [10.44, 1.01, 9.91], [5.73, 11.51, 5.43]]}}, "density": {"method": "The volume that VASP's r²SCAN+rVV10 gave after the learned potential's quench.", "known_error": "It was 4% from the measured density (root mean square) in 45 oxide glasses and dense films.", "g_per_cm3": 5.17}, "thermal_conductivity": {"method": "Calculated by the harmonic theory of Allen and Feldman, in r²SCAN+rVV10 without spin, by our plane-wave PAW DFT code. That relaxed the cell's atoms again at its volume, to 0.003 eV/Å, and found its force constants by perturbation theory, at 500 eV and Γ. They were interpolated to 4×4×4 wavevectors, with the long-ranged forces of the Born charges. A mode's diffusivity sums its couplings to the others by the heat flux, and we gave that sum's delta function a Gaussian's standard deviation of 0.95 meV, which is four spacings of the lower half of the modes. The modes have Bose–Einstein statistics, and the structure is frozen at every temperature. Anharmonicity, the long free paths of sound waves, any electrons' heat and a film's interfaces are left out.", "known_error": "It usually reads low, and it failed its check on films. For about 55 bulk oxide glasses at room temperature, it gave a median 0.8 of the measured value, and 0.65 to 1.1 for eight in ten. About a quarter of those were measured as diffusivities, which we multiplied by our own heat capacities. For 19 oxide and nitride films the median was 0.8 too, but that range was 0.5 to 1.6, and it predicted the changes between one laboratory's films no better than assuming none. In–Zn and In–Ga–Zn oxides read 0.45 to 0.75, and no oxide of Hf or Zr could be checked. Other temperatures are nearly unchecked, and the cold values can be much lower still, as Si₃N₄'s was at 100 K.", "at_300_k_w_per_m_k": 0.636, "along_x_y_and_z_at_300_k_w_per_m_k": [0.671, 0.6, 0.637], "by_temperature_w_per_m_k": {"100 K": 0.357, "150 K": 0.468, "200 K": 0.544, "250 K": 0.598, "300 K": 0.636, "400 K": 0.684, "500 K": 0.711, "600 K": 0.727}}, "dielectric_response": {"method": "Perturbation theory in r²SCAN+rVV10 by our DFT code, on a shifted 2×2×2 mesh, with the ions' part from the harmonic modes at Γ. One soft mode can dominate that part in a cell.", "known_error": "These weren't themselves checked against measurements. In 356 oxide cells both constants were a median 2% above those of a method in VASP, whose static constant erred by about 25% against measured oxides. That one was 1.6 to 1.8 times too high for five of nine films with much La or Zr, and only 0.4 to 0.6 of the four highest measured constants, those of Nb₂O₅, SrTa₂O₆, LaLuO₃ and a bismuth borate.", "electronic_dielectric_constant": 4.06, "static_dielectric_constant": 20.1, "mean_born_charges_e": {"La": 4.3, "Nb": 5.24, "O": -2.39}}, "run_times": ["r²SCAN+rVV10 relaxation, perturbation theory with a field and Allen–Feldman sums in our DFT code (102 atoms): 649 s on 16 vCPUs (AMD EPYC)."]}